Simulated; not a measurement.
{"formula": "Ba2BiAlS5", "space_group": "Cmc2_1", "property": "relaxed structure and formation energy", "method": {"name": "r²SCAN+rVV10", "program": "dft"}, "notes": ["A learned potential took the relaxation's first steps, and DFT finished it. No distortion of lower symmetry was looked for, except any that an order of spins or orbitals brings, so the crystal may be unstable against one.", "The values with spin–orbit coupling rest on a further run, with no atom moved. All the others leave it out. In our tests on four compounds of Pb, formation energies lay 0.12 eV per atom below measured enthalpies on average without the coupling, and 0.03 below with it.", "The hull is built from a list of measured and predicted phases of these elements, in the same method. Most of those were relaxed by a learned potential and then loosely by DFT, which in a few left the potential's cell as it was.", "Without spin–orbit coupling, which lowers free atoms of Tl, Pb, Bi and Po, the cohesive energy is too high.", "A label such as Ba1 counts that element's sites, in the structure's order.", "The formation energy is relative to bcc Ba, rhombohedral Bi, fcc Al and orthorhombic S₈.", "Without spin–orbit coupling, the gap in r²SCAN+rVV10 of a compound of Pb, Bi or Po can be far wider than the real one, as it is in PbTe and Bi₂Te₃.", "With spin–orbit coupling a gap in r²SCAN+rVV10 is usually too narrow, so it needn't be nearer the real one than the gap without."], "values": {"formation_energy_eV_per_atom": -1.648, "energy_above_hull_meV_per_atom": 33, "cohesive_energy_eV_per_atom": 4.55, "band_gap_eV": 2.38, "gap_is_direct": false, "least_direct_gap_eV": 2.55, "density_g_per_cm3": 4.67, "volume_Å3_per_atom": 26.51, "magnetic_order": "none", "formation_energy_with_spin_orbit_eV_per_atom": -1.611, "band_gap_with_spin_orbit_eV": 1.92, "least_direct_gap_with_spin_orbit_eV": 2.08, "dimensions_of_bonding": 3, "is_polar": true, "nearest_neighbours_Å": {"Al–S": 2.21, "Bi–S": 2.59, "Ba–S": 3.12}, "neighbours": {"Ba1 and Ba2": "8 S at 3.12 to 3.65 Å", "Bi": "6 S at 2.59 to 3.18 Å [BiS₆ octahedron, uneven bonds, angles 75 to 97°]", "Al": "4 S (1 at 2.21, 1 at 2.28 and 2 at 2.37 Å) [AlS₄ tetrahedron, angles 104 to 118°]", "S1": "2 Al at 2.37 Å (118° apart), 1 Bi at 3.18 Å and 2 Ba at 3.43 and 3.65 Å", "S2": "2 Bi at 2.76 Å (95° apart) and 3 Ba (1 at 3.18 and 2 at 3.19 Å)", "S3": "1 Al at 2.28 Å, 2 Bi at 2.93 Å and 3 Ba (2 at 3.42 and 1 at 3.53 Å)", "S4": "1 Bi at 2.59 Å and 4 Ba (2 at 3.13 and 2 at 3.15 Å)", "S5": "1 Al at 2.21 Å and 4 Ba (2 at 3.12 and 2 at 3.17 Å)"}, "shortest_distances_of_other_pairs_Å": {"Bi–Al": 3.71, "Ba–Al": 3.85}, "lowest_mixture_of_other_formulas": [{"formula": "BaBi2S4", "space_group": "P-6", "share_of_atoms": 0.389, "formation_energy_eV_per_atom": -1.084, "structure_is_from": "the Materials Project"}, {"formula": "Ba2Al2S5", "space_group": "C2/c", "share_of_atoms": 0.333, "formation_energy_eV_per_atom": -1.918, "structure_is_by_analogy": true}, {"formula": "Ba5Al2S8", "space_group": "Cmce", "share_of_atoms": 0.278, "formation_energy_eV_per_atom": -2.154, "structure_is_by_analogy": true}], "energy_above_that_mixture_meV_per_atom": 12}, "structure": {"cell": {"a": 4.065, "b": 17.929, "c": 13.096}, "sites": [["Ba", "4a", 0, 0.1133, 0], ["Ba", "4a", 0, 0.1317, 0.3543], ["Bi", "4a", 0, 0.2027, 0.651], ["Al", "4a", 0, 0.4491, 0.2654], ["S", "4a", 0, 0.0264, 0.6791], ["S", "4a", 0, 0.2903, 0.0091], ["S", "4a", 0, 0.3255, 0.3072], ["S", "4a", 0, 0.346, 0.6748], ["S", "4a", 0, 0.4928, 0.9143]], "relaxed_in": "r²SCAN+rVV10", "before_relaxation": {"source": "a calculated one from the Alexandria database", "space_group": "Cmc2_1", "cell": {"a": 4.103, "b": 18.214, "c": 13.282}, "sites": [["Ba", "4a", 0, 0.1142, 0], ["Ba", "4a", 0, 0.1296, 0.353], ["Bi", "4a", 0, 0.2029, 0.6502], ["Al", "4a", 0, 0.4469, 0.2633], ["S", "4a", 0, 0.0297, 0.677], ["S", "4a", 0, 0.2908, 0.0083], ["S", "4a", 0, 0.3247, 0.304], ["S", "4a", 0, 0.3463, 0.6741], ["S", "4a", 0, 0.4951, 0.9105]]}}, "notes_on_the_results": {"notes": ["Through its 8 S, Ba1 shares faces with 3 Ba, edges with 3 Ba, 3 Bi and 2 Al, and corners with 4 Ba, 3 Bi and 2 Al. Through its 8 S, Ba2 shares faces with 3 Ba, edges with 3 Ba, 3 Bi and 2 Al, and corners with 4 Ba, 3 Bi and 1 Al. Through its 6 S, Bi shares edges with 6 Ba, 2 Bi and 2 Al, and corners with 6 Ba. Through its 4 S, Al shares edges with 4 Ba and 2 Bi, and corners with 3 Ba and 2 Al (Al–S–Al 118°).", "The crystal lies 33 meV per atom above another structure of this formula, one built by analogy with a form of Ba₂BiGaS₅, in space group Pnma. That structure has a formation energy of −1.681 eV per atom and 26.8 Å³ per atom, and is listed with 36 atoms in its primitive cell. On its own mesh of k-points, that structure's gap is 2.9 eV in r²SCAN+rVV10.", "No moments survive from a start with parallel spins.", "The band gap is indirect, from a point near k = (0.21, 1, 0) to a point near k = (0, 0.67, 0). The least direct gap lies at a point near k = (0, 0.77, 0). Here k is in the reciprocal axes of the conventional cell."], "on_the_method": {"known_error": "On compounds with a large volume per atom in our tests, it missed measured formation enthalpies by 0.06 eV per atom and volumes by 1.7% on average. Its competing phases and elements may have used any of our builds. Put on one zero, their energies agreed within 0.13 meV per atom in nine of ten, but about one magnetic run in fifty ended in another state."}}, "run_times": {"relaxation_and_ground_state": ["The learned potential PET-MAD, first guess at the structure, which DFT may not use (18 atoms): 17 s on 4 vCPUs (AMD EPYC).", "r²SCAN+rVV10 single point, 2 runs (18 atoms, 20 k-points): 17 s and 22 s (spin-polarised) on 4 vCPUs (AMD EPYC).", "r²SCAN+rVV10 single point (18 atoms, 120 k-points): 12 s on 16 vCPUs (AMD EPYC).", "r²SCAN+rVV10 relaxation (18 atoms, 20 k-points, 7 steps): 16 s on 16 vCPUs (AMD EPYC).", "r²SCAN+rVV10 single point with band energies, 2 runs (18 atoms, 20 k-points): 12 s (bands at 18 k-points) and 18 s (bands at 48 k-points) on 16 vCPUs (AMD EPYC).", "r²SCAN+rVV10 single point with band energies (18 atoms, 20 k-points, bands at 8 k-points): 18 s on 4 vCPUs (AMD EPYC).", "r²SCAN+rVV10+SOC single point with band energies, 2 runs (18 atoms, 20 k-points): 23 s (bands at 11 k-points) and 25 s (with a search for the band edges over many further k-points) on 16 vCPUs (AMD EPYC).", "Together these used 33 vCPU-minutes."]}}